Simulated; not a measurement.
{"formula": "CaCu3O(PO4)3", "space_group": "P2_1/m", "property": "electric field gradients and quadrupole couplings", "method": {"name": "r²SCAN", "program": "dft", "known_error": "In our tests on 74 crystals, none a known magnet or with a U, 83 quadrupole couplings lay typically 10% from the measured ones, but small ones can be far off, and in four salts with nearly degenerate d orbitals Fe's Mössbauer splittings were mostly 1.6 to 3 times too large."}, "notes": ["The gradients are for atoms at rest. Vzz is the tensor's principal value of largest size. A coupling is the size of eQVzz/h, for the isotope's tabulated quadrupole moment Q (Stone, IAEA, INDC(NDS)-0833, 2021). A site's number counts its element's sites in the structure's order.", "The remaining notes are on the crystal's structure and ground state.", "r²SCAN can choose the wrong magnetic order, or give one to a crystal that really has none."], "caution": "Some of these results are doubtful; see the notes after them.", "structure": {"cell": {"a": 7.391, "b": 6.222, "c": 10.077, "beta": 100.01}, "sites": [["Ca", "2e", 0.3314, 0.25, 0.7991], ["Cu", "2a", 0, 0, 0], ["Cu", "2e", 0.3579, 0.25, 0.2005], ["Cu", "2e", 0.7789, 0.25, 0.4384], ["P", "2e", 0.2074, 0.25, 0.4812], ["P", "2e", 0.6859, 0.25, 0.1122], ["P", "2e", 0.7457, 0.25, 0.7632], ["O", "2e", 0.0194, 0.25, 0.3881], ["O", "2e", 0.1138, 0.25, 0.1084], ["O", "2e", 0.3519, 0.25, 0.3907], ["O", "2e", 0.4878, 0.25, 0.0339], ["O", "2e", 0.6431, 0.25, 0.258], ["O", "2e", 0.8123, 0.25, 0.6301], ["O", "2e", 0.9254, 0.25, 0.8743], ["O", "4f", 0.2098, 0.5437, 0.9087], ["O", "4f", 0.2368, 0.0602, 0.5819], ["O", "4f", 0.378, 0.5615, 0.2107]], "relaxed_in": "r²SCAN", "starting_structure": "a calculated one from the Materials Project"}, "values": {"sites": {"Ca": {"Vzz_1e21_V_per_m2": -1.59, "asymmetry": 0.95, "isotope": "43Ca", "quadrupole_coupling_size_MHz": 1.57, "highest_NQR_line_MHz": 0.303}, "Cu1": {"Vzz_1e21_V_per_m2": -8.71, "asymmetry": 0.31, "Vzz_axis": "towards a neighbouring O", "isotope": "63Cu", "quadrupole_coupling_size_MHz": 46.3, "highest_NQR_line_MHz": 23.5}, "Cu2": {"Vzz_1e21_V_per_m2": -4.02, "asymmetry": 0.68, "Vzz_axis": "towards a neighbouring O", "isotope": "63Cu", "quadrupole_coupling_size_MHz": 21.4, "highest_NQR_line_MHz": 11.5}, "Cu3": {"Vzz_1e21_V_per_m2": 0.72, "asymmetry": 0.09, "isotope": "63Cu", "quadrupole_coupling_size_MHz": 3.82, "highest_NQR_line_MHz": 1.91}, "P1": {"Vzz_1e21_V_per_m2": 1.02, "asymmetry": 0.47}, "P2": {"Vzz_1e21_V_per_m2": 2.18, "asymmetry": 0.43}, "P3": {"Vzz_1e21_V_per_m2": -2.25, "asymmetry": 0.82}, "O1": {"Vzz_1e21_V_per_m2": -11.0, "asymmetry": 0.91, "isotope": "17O", "quadrupole_coupling_size_MHz": 6.78, "highest_NQR_line_MHz": 1.82}, "O2": {"Vzz_1e21_V_per_m2": -13.3, "asymmetry": 0.45, "isotope": "17O", "quadrupole_coupling_size_MHz": 8.25, "highest_NQR_line_MHz": 2.39}, "O3": {"Vzz_1e21_V_per_m2": -10.3, "asymmetry": 0.72, "isotope": "17O", "quadrupole_coupling_size_MHz": 6.4, "highest_NQR_line_MHz": 1.77}, "O4": {"Vzz_1e21_V_per_m2": -9.53, "asymmetry": 0.62, "isotope": "17O", "quadrupole_coupling_size_MHz": 5.9, "highest_NQR_line_MHz": 1.66}, "O5": {"Vzz_1e21_V_per_m2": -9.92, "asymmetry": 0.54, "isotope": "17O", "quadrupole_coupling_size_MHz": 6.14, "highest_NQR_line_MHz": 1.75}, "O6": {"Vzz_1e21_V_per_m2": 11.5, "asymmetry": 0.15, "isotope": "17O", "quadrupole_coupling_size_MHz": 7.09, "highest_NQR_line_MHz": 2.12}, "O7": {"Vzz_1e21_V_per_m2": -10.2, "asymmetry": 0.49, "isotope": "17O", "quadrupole_coupling_size_MHz": 6.31, "highest_NQR_line_MHz": 1.82}, "O8": {"Vzz_1e21_V_per_m2": 9.54, "asymmetry": 0.81, "isotope": "17O", "quadrupole_coupling_size_MHz": 5.9, "highest_NQR_line_MHz": 1.61}, "O9": {"Vzz_1e21_V_per_m2": 9.16, "asymmetry": 0.65, "isotope": "17O", "quadrupole_coupling_size_MHz": 5.67, "highest_NQR_line_MHz": 1.59}, "O10": {"Vzz_1e21_V_per_m2": 9.81, "asymmetry": 0.81, "isotope": "17O", "quadrupole_coupling_size_MHz": 6.07, "highest_NQR_line_MHz": 1.66}}}, "ground_state": {"method": "r²SCAN", "program": "dft", "energy_above_hull_meV_per_atom": 91, "magnetic_order": "antiferromagnetic"}, "notes_on_the_results": {"notes": ["By Löwdin's projections, Cu1's d orbitals hold 9.00 electrons, and dxy + dx²−y² − (dxz + dyz)/2 − dz² is −0.17, with z along the axis of Vzz; Cu2's d orbitals hold 8.98 electrons, and dxy + dx²−y² − (dxz + dyz)/2 − dz² is −0.11, with z along the axis of Vzz; Cu3's d orbitals hold 8.99 electrons, and dxy + dx²−y² − (dxz + dyz)/2 − dz² is −0.15, with z along the axis of Vzz. These counts move charge from anions to cations, so they compare only between sites with like neighbours, and to about 0.03 electron. A positive imbalance makes Vzz more positive, but uneven p orbitals, which aren't counted, often outweigh it.", "The gradients are those of the magnetic state, whose order, uneven filling of the orbitals or slight distortion can give a site a gradient or an asymmetry that the structure's symmetry forbids. Where it makes a site's atoms differ, the largest is given. Vzz runs from −8.71 to −7.83 at Cu1, from +0.52 to +0.72 at Cu3, from −2.25 to −2.15 at P3, from −13.3 to −5.8 at O2, from −9.53 to −9.13 at O4 and from −10.2 to −9.8 at O7. An NQR line leaves out the hyperfine field of that order, which would split it.", "Where the asymmetry is near 1, Vzz's sign and axis say little.", "The remaining notes are on the crystal's structure and ground state.", "A non-collinear magnetic order, of which none was calculated, is likely to be lower.", "In its magnetic order, a distortion shifts atoms by up to 0.05 Å, which is averaged out in the structure that is given.", "Without a U, the gap in r²SCAN of a compound with moments on an open d shell can be several times too narrow."]}, "run_times": {"this_property": ["r²SCAN single point with electric field gradients (80 atoms, 48 k-points, spin-polarised): 24 min on 16 vCPUs (Intel Xeon).", "r²SCAN single point (80 atoms, 48 k-points, spin-polarised): 22 min on 16 vCPUs (Intel Xeon).", "Together these used 12 vCPU-hours."]}}